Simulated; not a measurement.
{"formula": "CaLa3Fe", "space_group": "Pm-3m", "property": "orbital make-up of the electronic states", "method": {"name": "r²SCAN, with Löwdin's projections of the states", "program": "our DFT code", "known_error": "In our tests on 61 crystals, our DFT code and VASP agreed within 0.05 eV on a centre and 1 point on a share nine times in ten, but another choice of orbitals often changes a share by 10 to 60% of itself, and typically moves a centre by 0.1 eV, or by 0.3 for an early metal's d and 0.7 for a metal's p."}, "notes": ["Our DFT code projects the states on free atoms' orbitals, made orthogonal by Löwdin's method, and our own script averages over energy, so counts and shares are approximate.", "A shell's centre is the mean energy of the middle 80% of its filled states, over all its element's atoms, and its marks are the means around their 10% and 90% points. Its count includes its share of the bonds, so a formally empty shell has one too.", "Energies are from the Fermi level, and states are counted down to −12 eV, or −17 for La 5d. A shell may have gaps between its marks, so its centre is a mean and needn't be a level. Weight in a distant band can pull a mark far out, and the centre too.", "Densities of states are of both spins, and are converged to about 5%, except beside narrow peaks and in dips. Those at the Fermi level are averaged over about 0.1 eV, so beside a steep edge they take in its tail.", "The rest of the states lies in shells that aren't named, such as most elements' outer s, or in no orbital, as between the atoms. Most metals' empty p shells aren't projected on, so their neighbours' counts and shares take in part of that weight.", "The empty d shell of Ca is projected on for the shares, and not for the counts.", "The d shells of Ca and La are wide enough to take in part of the neighbours' states, so their weight in the filled states and at the Fermi level can be too high.", "The f shell of La is empty in the free atom, so its count is mixed in from other states, and its weight in the filled states and at the Fermi level depends much on the projection.", "The remaining notes are on the crystal's structure and ground state.", "r²SCAN puts the magnetic metals Cr, Fe and Co too low in energy beside many of their compounds, so one that has been made can seem unstable, most of all where that element is among its competing phases.", "r²SCAN can give a metal moments that are too large, or that the real one lacks, and can choose the wrong order."], "structure": {"cell": {"a": 5.58}, "sites": [["Ca", "1a", 0, 0, 0], ["La", "3c", 0, 0.5, 0.5], ["Fe", "1b", 0.5, 0.5, 0.5]], "relaxed_in": "r²SCAN", "starting_structure": "a calculated one from the Alexandria database"}, "values": {"filled_shells": {"La 5d": {"electrons_per_atom": 2.4, "centre_eV": -1.27, "lower_mark_eV": -2.4, "upper_mark_eV": -0.3}, "La 4f": {"electrons_per_atom": 0.1, "centre_eV": -0.98, "lower_mark_eV": -2.2, "upper_mark_eV": -0.2}, "Fe 3d": {"electrons_per_atom": 6.9, "centre_eV": -1.67, "lower_mark_eV": -2.4, "upper_mark_eV": -0.6}}, "states_at_the_fermi_level_per_eV_per_atom": 0.95, "mean_states_per_eV_per_atom_in_ranges_from_the_fermi_level": {"−1.5 to 0 eV": 1.3, "−0.3 to 0 eV": 0.87, "0 to 0.3 eV": 1.15, "0 to 1.5 eV": 1.44}, "shares_at_the_fermi_level_percent": {"La 5d": 62, "Ca 3d": 9, "Fe 3d": 8, "La 4f": 7, "the rest": 15}, "states_at_the_fermi_level_per_eV_per_atom_of_its_element": {"Ca 3d": 0.45, "La 5d": 0.98, "La 4f": 0.1, "Fe 3d": 0.36}}, "ground_state": {"method": "r²SCAN", "program": "our DFT code", "energy_above_hull_meV_per_atom": 162, "magnetic_order": "antiferromagnetic"}, "notes_on_the_results": {"notes": ["Within 1.5 eV of the Fermi level the density of states, per eV and atom and averaged over about 0.1 eV, is highest (2.18) at −1.20 eV. It stays above half of that from −1.43 to −0.78 eV. Within 1.5 eV of the Fermi level it is lowest (0.82) at −0.10 eV."]}, "run_times": {"this_property": ["Our DFT code, r²SCAN single point with density of states, 2 runs (10 atoms, 6×6×6 k-mesh, 10×10×10 k-mesh for the density of states, spin-polarised): 20 to 23 s each on 16 vCPUs (AMD EPYC).", "Of these, the runs added for the analysis of the shells (methods run: r²SCAN) used 6.1 vCPU-minutes.", "Of these, the runs added for the analysis of the Fermi level (methods run: r²SCAN) used 5.3 vCPU-minutes.", "A calculation may also rest on runs that weren't added for it."]}}